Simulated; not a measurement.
{"formula": "RbAg2VO4", "space_group": "I-42m", "property": "orbital make-up of the electronic states", "method": {"name": "r²SCAN, with Löwdin's projections of the states", "program": "our DFT code", "known_error": "In our tests on 61 crystals, our DFT code and VASP agreed within 0.05 eV on a centre and 1 point on a share nine times in ten, but another choice of orbitals often changes a share by 10 to 60% of itself, and typically moves a centre by 0.1 eV, or by 0.3 for an early metal's d and 0.7 for a metal's p."}, "notes": ["Our DFT code projects the states on free atoms' orbitals, made orthogonal by Löwdin's method, and our own script averages over energy, so counts and shares are approximate.", "A shell's centre is the mean energy of the middle 80% of its filled states, over all its element's atoms, and its marks are the means around their 10% and 90% points. Its count includes its share of the bonds, so a formally empty shell has one too.", "What a shell has below the lowest energy that is counted, as in the 2s bands of N, O and F, is left out, so its count can be short.", "Energies are from the valence-band top, and states are counted down to −12 eV, or −17 for Rb 4p. A shell may have gaps between its marks, so its centre is a mean and needn't be a level. Weight in a distant band can pull a mark far out, and the centre too.", "The shares of the highest filled and the lowest empty state are means over any states that are degenerate with them. Those within 0.3 eV can differ, since a flatter band nearby can outweigh that state.", "These states are calculated without spin–orbit coupling, which would split Rb 4p.", "The remaining notes are on the crystal's structure and ground state.", "r²SCAN puts Cu's and Ag's filled d levels too high, so such a compound's gap is typically 0.8 to 1.5 eV too narrow, and can close."], "caution": "Some of these results are doubtful; see the notes after them.", "structure": {"cell": {"a": 5.852, "c": 7.388}, "sites": [["Rb", "2a", 0, 0, 0], ["Ag", "4d", 0, 0.5, 0.25], ["V", "2b", 0, 0, 0.5], ["O", "8i", 0.1699, 0.1699, 0.3645]], "relaxed_in": "r²SCAN", "starting_structure": "a calculated one from the Alexandria database"}, "values": {"filled_shells": {"Rb 4p": {"electrons_per_atom": 6.0, "centre_eV": -10.02, "lower_mark_eV": -10.1, "upper_mark_eV": -9.7}, "Ag 4d": {"electrons_per_atom": 9.9, "centre_eV": -2.39, "lower_mark_eV": -4.3, "upper_mark_eV": -1.0}, "V 3d": {"electrons_per_atom": 3.0, "centre_eV": -4.2, "lower_mark_eV": -5.1, "upper_mark_eV": -1.7}, "O 2p": {"electrons_per_atom": 4.9, "centre_eV": -3.43, "lower_mark_eV": -4.9, "upper_mark_eV": -1.2}}, "shares_within_0.3_eV_of_the_valence_band_top_percent": {"O 2p": 50, "Ag 4d": 46, "V 3d": 2, "the rest": 2}, "shares_within_0.3_eV_of_the_conduction_band_bottom_percent": {"V 3d": 39, "O 2p": 6, "Ag 4d": 2, "the rest": 53}, "shares_of_the_highest_filled_state_percent": {"O 2p": 53, "Ag 4d": 46, "the rest": 1}, "shares_of_the_lowest_empty_state_percent": {"O 2p": 6, "Ag 4d": 3, "V 3d": 2, "the rest": 88}}, "ground_state": {"method": "r²SCAN", "program": "our DFT code", "energy_above_hull_meV_per_atom": 17, "magnetic_order": "none"}, "notes_on_the_results": {"notes": ["The highest energy at which Rb 4p holds most of the states is −9.91 eV, and the next band begins 4.65 eV above that.", "The rest of the states lies in shells that aren't named, such as most elements' outer s, or in no orbital, as between the atoms. At the conduction-band bottom it is so large that the named shells are a poor description. Most metals' empty p shells aren't projected on, so their neighbours' counts and shares take in part of that weight."]}, "run_times": {"this_property": ["Our DFT code, r²SCAN single point with density of states (8 atoms, 6×6×6 k-mesh, 14×14×14 k-mesh for the density of states): 26 s on 16 vCPUs (Intel Xeon)."]}}